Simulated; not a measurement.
{"material": "amorphous Si₁O₀.₄₄N₁.₀₄ on GaN", "family": "amorphous insulators on GaN and silicon carbide", "design": {"channel": "GaN", "host": "Si", "guest": "Si", "share": 0.2, "nitrogen": 0.7}, "what": "one periodic stack of amorphous Si₁O₀.₄₄N₁.₀₄ and GaN(0001), with two interfaces", "formula": "Ga120H18N182O26Si55", "method": "Quenched from the melt with the learned potential PET-MAD, and partly relaxed in r²SCAN with the channel's inner planes held. The barriers use this stack's line-up, HSE06 edges for the channel, and dielectric-dependent PBE0 edges for the vibrating glass. The channel is two mirrored halves, whose backs are capped with hydrogen and face each other across a gap.", "check_against_measurements": {"summary": "Barriers for holes were compared with 18 photoemission values from three groups, mostly of simple oxides on GaN. A change of insulator within one group's values was 0.63 eV off, against 1.03 eV for predicting no change, but among the metal oxides alone it was hardly better than predicting no change. Barriers for electrons failed the same check (1.6 eV off, no better than no change), and oxynitrides, the interface's own dipole and the other properties are unchecked.", "properties": {"barrier for holes": {"bar": "missed, with an error in a change of 0.63 eV, where 0.5 was allowed and predicting no change gives 1.03", "least_change_taken_as_resolved": "0.65 eV"}}, "failed": {"barrier for electrons": "an error in a change of 1.63 eV, against a bar of 0.50 and 1.60 for predicting no change"}}, "known_limit": "Against 12 measured cases on GaN and SiC, ten of this method's conduction edges were within about 0.8 eV, as often high as low. MgO's was about 3 eV too low, and that of an oxide of Al and Ti 1.5 eV too high. So a change in the barrier for electrons between insulators was no better than predicting none.", "caveats": ["By our own rule, a cell is partly crystallised if its cations' strongest Bragg peak is over half a perfect crystal's. Glassy ones have 0.15 to 0.4 of it, and some lie between.", "The hybrid's gaps of these glasses can miss those of real films by about 2 eV either way. Silica's is 9.9 eV against a measured 8.9 (Afanas'ev and Stesmans, 2000), and MgO's barriers on GaN are 2.3 eV for holes and 0.1 for electrons, against a measured 1.2 and 2.8 (Supardan and colleagues, 2019)."], "against_photoemission": "This very pair wasn't compared. In the check's Si₃N₄ on GaN, the barrier for holes is 0.53 eV above one group's measured value. Nitrogen moves the valence edge, and this design may miss by another amount.", "quench_ps": 13.8, "partly_crystallised": false, "strongest_bragg_peak_of_the_cations": 0.225, "barriers_ev": {"electrons": 1.666, "holes": 0.968}, "r2scan_gap_at_one_k_point_ev": 1.361, "largest_force_left_ev_angstrom": 0.061, "structure_from_learned_potential": {"lattice_angstrom": [[9.567, 5.524, 0.0], [-9.567, 5.524, 0.0], [0.0, 0.0, 46.545]], "sites_fractional": [["Ga", 0.999, 0.5035, 0.603], ["Ga", 0.1797, 0.8423, 0.6059], ["Ga", 0.9858, 0.9971, 0.605], ["Ga", 0.1621, 0.3322, 0.6037], ["Ga", 0.3355, 0.6725, 0.6053], ["Ga", 0.3425, 0.1792, 0.6029], ["Ga", 0.5006, 0.5029, 0.5953], ["Ga", 0.652, 0.8284, 0.6048], ["Ga", 0.5069, 0.0162, 0.6041], ["Ga", 0.676, 0.345, 0.6009], ["Ga", 0.8317, 0.6708, 0.6017], ["Ga", 0.8306, 0.1663, 0.6008], ["N", 0.17, 0.6722, 0.5902], ["N", 0.3365, 0.0098, 0.5896], ["N", 0.1635, 0.1654, 0.5911], ["N", 0.3318, 0.5022, 0.5892], ["N", 0.4946, 0.8402, 0.59], ["N", 0.5071, 0.3412, 0.5867], ["N", 0.6641, 0.6729, 0.5878], ["N", 0.8238, 0.9926, 0.5883], ["N", 0.6676, 0.1738, 0.5868], ["N", 0.8407, 0.5124, 0.5872], ["N", 0.0058, 0.8388, 0.5923], ["N", 0.9988, 0.3353, 0.5884], ["Ga", 0.1672, 0.6678, 0.5481], ["Ga", 0.334, 0.0009, 0.5477], ["Ga", 0.1658, 0.1662, 0.5482], ["Ga", 0.331, 0.5005, 0.5467], ["Ga", 0.4994, 0.8346, 0.5479], ["Ga", 0.501, 0.3326, 0.5454], ["Ga", 0.6679, 0.6695, 0.5459], ["Ga", 0.8321, 0.9986, 0.5471], ["Ga", 0.6663, 0.1667, 0.5463], ["Ga", 0.8347, 0.5013, 0.5464], ["Ga", 0.0023, 0.8349, 0.5484], ["Ga", 0.9994, 0.3336, 0.547], ["N", 0.0, 0.5, 0.5333], ["N", 0.1667, 0.8333, 0.5333], ["N", 0.0, 0.0, 0.5333], ["N", 0.1667, 0.3333, 0.5333], ["N", 0.3333, 0.6667, 0.5333], ["N", 0.3333, 0.1667, 0.5333], ["N", 0.5, 0.5, 0.5333], ["N", 0.6667, 0.8333, 0.5333], ["N", 0.5, 0.0, 0.5333], ["N", 0.6667, 0.3333, 0.5333], ["N", 0.8333, 0.6667, 0.5333], ["N", 0.8333, 0.1667, 0.5333], ["Ga", 0.0, 0.5, 0.4912], ["Ga", 0.1667, 0.8333, 0.4912], ["Ga", 0.0, 0.0, 0.4912], ["Ga", 0.1667, 0.3333, 0.4912], ["Ga", 0.3333, 0.6667, 0.4912], ["Ga", 0.3333, 0.1667, 0.4912], ["Ga", 0.5, 0.5, 0.4912], ["Ga", 0.6667, 0.8333, 0.4912], ["Ga", 0.5, 0.0, 0.4912], ["Ga", 0.6667, 0.3333, 0.4912], ["Ga", 0.8333, 0.6667, 0.4912], ["Ga", 0.8333, 0.1667, 0.4912], ["N", 0.1667, 0.6667, 0.4775], ["N", 0.3333, 1.0, 0.4775], ["N", 0.1667, 0.1667, 0.4775], ["N", 0.3333, 0.5, 0.4775], ["N", 0.5, 0.8333, 0.4775], ["N", 0.5, 0.3333, 0.4775], ["N", 0.6667, 0.6667, 0.4775], ["N", 0.8333, 1.0, 0.4775], ["N", 0.6667, 0.1667, 0.4775], ["N", 0.8333, 0.5, 0.4775], ["N", 0.0, 0.8333, 0.4775], ["N", 1.0, 0.3333, 0.4775], ["Ga", 0.1667, 0.6667, 0.4354], ["Ga", 0.3333, 1.0, 0.4354], ["Ga", 0.1667, 0.1667, 0.4354], ["Ga", 0.3333, 0.5, 0.4354], ["Ga", 0.5, 0.8333, 0.4354], ["Ga", 0.5, 0.3333, 0.4354], ["Ga", 0.6667, 0.6667, 0.4354], ["Ga", 0.8333, 1.0, 0.4354], ["Ga", 0.6667, 0.1667, 0.4354], ["Ga", 0.8333, 0.5, 0.4354], ["Ga", 0.0, 0.8333, 0.4354], ["Ga", 1.0, 0.3333, 0.4354], ["N", 0.0, 0.5, 0.4217], ["N", 0.1667, 0.8333, 0.4217], ["N", 0.0, 0.0, 0.4217], ["N", 0.1667, 0.3333, 0.4217], ["N", 0.3333, 0.6667, 0.4217], ["N", 0.3333, 0.1667, 0.4217], ["N", 0.5, 0.5, 0.4217], ["N", 0.6667, 0.8333, 0.4217], ["N", 0.5, 0.0, 0.4217], ["N", 0.6667, 0.3333, 0.4217], ["N", 0.8333, 0.6667, 0.4217], ["N", 0.8333, 0.1667, 0.4217], ["Ga", 0.0, 0.5, 0.3796], ["Ga", 0.1667, 0.8333, 0.3796], ["Ga", 0.0, 0.0, 0.3796], ["Ga", 0.1667, 0.3333, 0.3796], ["Ga", 0.3333, 0.6667, 0.3796], ["Ga", 0.3333, 0.1667, 0.3796], ["Ga", 0.5, 0.5, 0.3796], ["Ga", 0.6667, 0.8333, 0.3796], ["Ga", 0.5, 0.0, 0.3796], ["Ga", 0.6667, 0.3333, 0.3796], ["Ga", 0.8333, 0.6667, 0.3796], ["Ga", 0.8333, 0.1667, 0.3796], ["N", 0.1667, 0.6667, 0.3659], ["N", 0.3333, 1.0, 0.3659], ["N", 0.1667, 0.1667, 0.3659], ["N", 0.3333, 0.5, 0.3659], ["N", 0.5, 0.8333, 0.3659], ["N", 0.5, 0.3333, 0.3659], ["N", 0.6667, 0.6667, 0.3659], ["N", 0.8333, 1.0, 0.3659], ["N", 0.6667, 0.1667, 0.3659], ["N", 0.8333, 0.5, 0.3659], ["N", 0.0, 0.8333, 0.3659], ["N", 1.0, 0.3333, 0.3659], ["H", 0.3333, 1.0, 0.3439], ["H", 0.1667, 0.1667, 0.3439], ["H", 0.3333, 0.5, 0.3439], ["H", 0.5, 0.8333, 0.3439], ["H", 0.6667, 0.6667, 0.3439], ["H", 0.6667, 0.1667, 0.3439], ["H", 0.8333, 0.5, 0.3439], ["H", 0.0, 0.8333, 0.3439], ["H", 1.0, 0.3333, 0.3439], ["Ga", 0.9929, 0.5006, 0.999], ["Ga", 0.1679, 0.8285, 0.9984], ["Ga", 0.9915, 0.9923, 0.006], ["Ga", 0.1625, 0.3317, 0.0027], ["Ga", 0.3261, 0.6586, 0.9967], ["Ga", 0.3287, 0.1643, 0.0039], ["Ga", 0.4942, 0.4999, 0.0013], ["Ga", 0.6575, 0.8299, 0.9988], ["Ga", 0.4971, 0.9996, 0.9989], ["Ga", 0.6669, 0.33, 0.9994], ["Ga", 0.8196, 0.6587, 0.0007], ["Ga", 0.8259, 0.1618, 0.9971], ["N", 0.1639, 0.6628, 0.0138], ["N", 0.3281, 0.9987, 0.014], ["N", 0.1599, 0.1591, 0.0147], ["N", 0.33, 0.4992, 0.0151], ["N", 0.4888, 0.8295, 0.0126], ["N", 0.4961, 0.3315, 0.0121], ["N", 0.6582, 0.6638, 0.0158], ["N", 0.8287, 0.9987, 0.0136], ["N", 0.6642, 0.1628, 0.0143], ["N", 0.8277, 0.4969, 0.0153], ["N", 0.9965, 0.8268, 0.012], ["N", 0.9928, 0.3299, 0.0122], ["Ga", 0.167, 0.6656, 0.0551], ["Ga", 0.3331, 0.9985, 0.056], ["Ga", 0.1665, 0.1666, 0.0573], ["Ga", 0.334, 0.502, 0.0563], ["Ga", 0.4977, 0.8322, 0.0546], ["Ga", 0.5015, 0.3345, 0.0558], ["Ga", 0.666, 0.6669, 0.0564], ["Ga", 0.8305, 1.0, 0.056], ["Ga", 0.6665, 0.1661, 0.0554], ["Ga", 0.8331, 0.4994, 0.056], ["Ga", 1.0, 0.8304, 0.0558], ["Ga", 0.9975, 0.3331, 0.055], ["N", 0.0, 0.5, 0.0696], ["N", 0.1667, 0.8333, 0.0696], ["N", 0.0, 0.0, 0.0696], ["N", 0.1667, 0.3333, 0.0696], ["N", 0.3333, 0.6667, 0.0696], ["N", 0.3333, 0.1667, 0.0696], ["N", 0.5, 0.5, 0.0696], ["N", 0.6667, 0.8333, 0.0696], ["N", 0.5, 0.0, 0.0696], ["N", 0.6667, 0.3333, 0.0696], ["N", 0.8333, 0.6667, 0.0696], ["N", 0.8333, 0.1667, 0.0696], ["Ga", 0.0, 0.5, 0.1116], ["Ga", 0.1667, 0.8333, 0.1116], ["Ga", 0.0, 0.0, 0.1116], ["Ga", 0.1667, 0.3333, 0.1116], ["Ga", 0.3333, 0.6667, 0.1116], ["Ga", 0.3333, 0.1667, 0.1116], ["Ga", 0.5, 0.5, 0.1116], ["Ga", 0.6667, 0.8333, 0.1116], ["Ga", 0.5, 0.0, 0.1116], ["Ga", 0.6667, 0.3333, 0.1116], ["Ga", 0.8333, 0.6667, 0.1116], ["Ga", 0.8333, 0.1667, 0.1116], ["N", 0.1667, 0.6667, 0.1254], ["N", 0.3333, 1.0, 0.1254], ["N", 0.1667, 0.1667, 0.1254], ["N", 0.3333, 0.5, 0.1254], ["N", 0.5, 0.8333, 0.1254], ["N", 0.5, 0.3333, 0.1254], ["N", 0.6667, 0.6667, 0.1254], ["N", 0.8333, 1.0, 0.1254], ["N", 0.6667, 0.1667, 0.1254], ["N", 0.8333, 0.5, 0.1254], ["N", 0.0, 0.8333, 0.1254], ["N", 1.0, 0.3333, 0.1254], ["Ga", 0.1667, 0.6667, 0.1674], ["Ga", 0.3333, 1.0, 0.1674], ["Ga", 0.1667, 0.1667, 0.1674], ["Ga", 0.3333, 0.5, 0.1674], ["Ga", 0.5, 0.8333, 0.1674], ["Ga", 0.5, 0.3333, 0.1674], ["Ga", 0.6667, 0.6667, 0.1674], ["Ga", 0.8333, 1.0, 0.1674], ["Ga", 0.6667, 0.1667, 0.1674], ["Ga", 0.8333, 0.5, 0.1674], ["Ga", 0.0, 0.8333, 0.1674], ["Ga", 1.0, 0.3333, 0.1674], ["N", 0.0, 0.5, 0.1812], ["N", 0.1667, 0.8333, 0.1812], ["N", 0.0, 0.0, 0.1812], ["N", 0.1667, 0.3333, 0.1812], ["N", 0.3333, 0.6667, 0.1812], ["N", 0.3333, 0.1667, 0.1812], ["N", 0.5, 0.5, 0.1812], ["N", 0.6667, 0.8333, 0.1812], ["N", 0.5, 0.0, 0.1812], ["N", 0.6667, 0.3333, 0.1812], ["N", 0.8333, 0.6667, 0.1812], ["N", 0.8333, 0.1667, 0.1812], ["Ga", 0.0, 0.5, 0.2232], ["Ga", 0.1667, 0.8333, 0.2232], ["Ga", 0.0, 0.0, 0.2232], ["Ga", 0.1667, 0.3333, 0.2232], ["Ga", 0.3333, 0.6667, 0.2232], ["Ga", 0.3333, 0.1667, 0.2232], ["Ga", 0.5, 0.5, 0.2232], ["Ga", 0.6667, 0.8333, 0.2232], ["Ga", 0.5, 0.0, 0.2232], ["Ga", 0.6667, 0.3333, 0.2232], ["Ga", 0.8333, 0.6667, 0.2232], ["Ga", 0.8333, 0.1667, 0.2232], ["N", 0.1667, 0.6667, 0.237], ["N", 0.3333, 1.0, 0.237], ["N", 0.1667, 0.1667, 0.237], ["N", 0.3333, 0.5, 0.237], ["N", 0.5, 0.8333, 0.237], ["N", 0.5, 0.3333, 0.237], ["N", 0.6667, 0.6667, 0.237], ["N", 0.8333, 1.0, 0.237], ["N", 0.6667, 0.1667, 0.237], ["N", 0.8333, 0.5, 0.237], ["N", 0.0, 0.8333, 0.237], ["N", 1.0, 0.3333, 0.237], ["H", 0.3333, 1.0, 0.2589], ["H", 0.1667, 0.1667, 0.2589], ["H", 0.3333, 0.5, 0.2589], ["H", 0.5, 0.8333, 0.2589], ["H", 0.6667, 0.6667, 0.2589], ["H", 0.6667, 0.1667, 0.2589], ["H", 0.8333, 0.5, 0.2589], ["H", 0.0, 0.8333, 0.2589], ["H", 1.0, 0.3333, 0.2589], ["N", 0.7872, 0.1291, 0.9567], ["Si", 0.0436, 0.2897, 0.758], ["Si", 0.1734, 0.3228, 0.6767], ["N", 0.7892, 0.1243, 0.6396], ["N", 0.8995, 0.7418, 0.8164], ["Si", 0.1406, 0.5144, 0.7228], ["Si", 0.36, 0.2454, 0.8114], ["Si", 0.4013, 0.8631, 0.882], ["O", 0.5268, 0.8672, 0.8201], ["O", 0.4268, 0.2561, 0.6388], ["N", 0.7725, 0.6253, 0.8637], ["N", 0.5862, 0.2675, 0.7734], ["N", 0.8283, 0.4442, 0.8078], ["Si", 0.038, 0.0199, 0.668], ["N", 0.0432, 0.6723, 0.8566], ["Si", 0.301, 0.2096, 0.9144], ["O", 0.1078, 0.4601, 0.8838], ["Si", 0.1344, 0.6195, 0.8803], ["Si", 0.5497, 0.1112, 0.7618], ["N", 0.601, 0.6645, 0.8187], ["N", 0.446, 0.9949, 0.7868], ["N", 0.7369, 0.0103, 0.6923], ["Si", 0.7591, 0.9737, 0.6554], ["O", 0.1452, 0.6741, 0.9123], ["Si", 0.6422, 0.6588, 0.9501], ["Si", 0.8932, 0.1058, 0.7098], ["O", 0.0728, 0.2213, 0.8657], ["N", 0.6738, 0.5366, 0.7791], ["N", 0.8047, 0.9692, 0.8203], ["Si", 0.8176, 0.5015, 0.9487], ["N", 0.0613, 0.925, 0.6951], ["N", 0.1565, 0.0789, 0.8963], ["Si", 0.5272, 0.0122, 0.8239], ["N", 0.2687, 0.3563, 0.9136], ["N", 0.2111, 0.9713, 0.7481], ["Si", 0.8098, 0.1114, 0.8013], ["N", 0.7052, 0.3334, 0.9596], ["N", 0.1592, 0.4592, 0.6907], ["N", 0.5239, 0.0695, 0.6445], ["Si", 0.4508, 0.3135, 0.8603], ["N", 0.1866, 0.4508, 0.7507], ["Si", 0.11, 0.32, 0.8946], ["Si", 0.5792, 0.9631, 0.7094], ["Si", 0.8232, 0.93, 0.7599], ["O", 0.7605, 0.0305, 0.77], ["O", 0.6414, 0.1698, 0.9103], ["O", 0.5337, 0.856, 0.7366], ["O", 0.9016, 0.7159, 0.7337], ["O", 0.2459, 0.8704, 0.6446], ["O", 0.5948, 0.4911, 0.6798], ["N", 0.2886, 0.2182, 0.845], ["Si", 0.4672, 0.7379, 0.6689], ["N", 0.4795, 0.6352, 0.7025], ["O", 0.7679, 0.6429, 0.6382], ["N", 0.7305, 0.352, 0.6386], ["N", 0.3861, 0.3895, 0.7929], ["O", 0.4938, 0.4759, 0.8632], ["O", 0.1834, 0.107, 0.6522], ["N", 0.4487, 0.2423, 0.8927], ["Si", 0.6431, 0.8301, 0.8304], ["O", 0.7673, 0.973, 0.9068], ["Si", 0.8099, 0.5884, 0.8012], ["N", 0.8683, 0.5739, 0.6838], ["N", 0.1566, 0.359, 0.643], ["Si", 0.7505, 0.6177, 0.6714], ["N", 0.9467, 0.7991, 0.8977], ["N", 0.1307, 0.5587, 0.8128], ["O", 0.6982, 0.7742, 0.7524], ["N", 0.2635, 0.588, 0.9563], ["Si", 0.5316, 0.559, 0.7901], ["O", 0.4721, 0.5129, 0.9581], ["O", 0.2118, 0.3181, 0.9665], ["N", 0.7585, 0.609, 0.9625], ["O", 0.4901, 0.8121, 0.9023], ["O", 0.8045, 0.5201, 0.9139], ["Si", 0.3846, 0.9595, 0.6638], ["Si", 0.1318, 0.1119, 0.861], ["Si", 0.3257, 0.4094, 0.7588], ["Si", 0.9026, 0.8343, 0.7131], ["N", 0.5004, 0.0498, 0.96], ["N", 0.9121, 0.2415, 0.7312], ["Si", 0.787, 0.6458, 0.9004], ["Si", 0.9297, 0.9128, 0.8156], ["N", 0.4494, 0.5949, 0.7635], ["Si", 0.6595, 0.2958, 0.8078], ["N", 0.9076, 0.9793, 0.7282], ["N", 0.97, 0.9659, 0.7806], ["N", 0.6423, 0.782, 0.8646], ["N", 0.6111, 0.1162, 0.7288], ["N", 0.4913, 0.0194, 0.8597], ["Si", 0.6934, 0.1947, 0.6526], ["N", 0.2183, 0.8301, 0.9589], ["O", 0.2034, 0.8309, 0.8075], ["O", 0.9805, 0.2295, 0.9161], ["N", 0.3268, 0.6472, 0.6468], ["N", 0.321, 0.3221, 0.687], ["N", 0.0193, 0.5157, 0.6442], ["O", 0.9622, 0.0031, 0.9403], ["Si", 0.3449, 0.9798, 0.9425], ["N", 0.9866, 0.5519, 0.9599], ["N", 0.9547, 0.2752, 0.7917], ["N", 0.5276, 0.2889, 0.8285], ["Si", 0.3015, 0.4558, 0.947], ["Si", 0.2767, 0.9563, 0.7842], ["N", 0.649, 0.8035, 0.9605], ["Si", 0.6606, 0.1721, 0.946], ["N", 0.4422, 0.8702, 0.6862], ["Si", 0.47, 0.4683, 0.7012], ["N", 0.907, 0.9608, 0.6458], ["O", 0.7791, 0.7571, 0.6901], ["Si", 0.1727, 0.7057, 0.8309], ["N", 0.3495, 0.0685, 0.6888], ["Si", 0.1533, 0.6563, 0.9467], ["Si", 0.9078, 0.5801, 0.7195], ["N", 0.0268, 0.9491, 0.8462], ["Si", 0.8632, 0.4443, 0.662], ["N", 0.6883, 0.1547, 0.8144], ["Si", 0.98, 0.4317, 0.8056], ["N", 0.3657, 0.9622, 0.9063], ["Si", 0.1373, 0.0703, 0.7672], ["N", 0.6579, 0.6749, 0.9133], ["N", 0.7684, 0.4226, 0.7341], ["N", 0.159, 0.2243, 0.7556], ["Si", 0.6241, 0.6252, 0.8538], ["N", 0.4771, 0.4026, 0.7349], ["Si", 0.339, 0.1989, 0.6673], ["Si", 0.1633, 0.5127, 0.6547], ["N", 0.2868, 0.7292, 0.8604], ["Si", 0.4976, 0.115, 0.8916], ["Si", 0.0174, 0.9518, 0.9131], ["Si", 0.2151, 0.9823, 0.7118], ["O", 0.3075, 0.1194, 0.9429], ["Si", 0.7718, 0.2769, 0.7197], ["Si", 0.6391, 0.8147, 0.9003], ["N", 0.6143, 0.8188, 0.647], ["N", 0.2551, 0.0936, 0.7936], ["Si", 0.8666, 0.0837, 0.9315], ["N", 0.0615, 0.6, 0.7282], ["Si", 0.9492, 0.7584, 0.8568], ["Si", 0.6228, 0.4112, 0.7517], ["N", 0.7903, 0.289, 0.684], ["O", 0.0331, 0.1597, 0.6872], ["Si", 0.536, 0.7098, 0.7372]]}, "structure_after_r2scan": {"lattice_angstrom": [[9.567, 5.524, 0.0], [-9.567, 5.524, 0.0], [0.0, 0.0, 46.545]], "sites_fractional": [["Ga", 0.0028, 0.5023, 0.6035], ["Ga", 0.1841, 0.8407, 0.6059], ["Ga", 0.9907, 0.9962, 0.6051], ["Ga", 0.1659, 0.3315, 0.6037], ["Ga", 0.3395, 0.6712, 0.6052], ["Ga", 0.346, 0.1778, 0.603], ["Ga", 0.504, 0.5019, 0.5958], ["Ga", 0.6564, 0.8283, 0.6047], ["Ga", 0.5104, 0.0151, 0.6041], ["Ga", 0.6799, 0.3437, 0.6013], ["Ga", 0.835, 0.6695, 0.6018], ["Ga", 0.8344, 0.1646, 0.601], ["N", 0.1736, 0.671, 0.5903], ["N", 0.3403, 0.0089, 0.5897], ["N", 0.1674, 0.1645, 0.5911], ["N", 0.3353, 0.5016, 0.5892], ["N", 0.4984, 0.8392, 0.5901], ["N", 0.5106, 0.3402, 0.587], ["N", 0.6678, 0.6722, 0.588], ["N", 0.8282, 0.9918, 0.5884], ["N", 0.6715, 0.1726, 0.587], ["N", 0.8444, 0.5113, 0.5874], ["N", 0.0095, 0.8375, 0.5923], ["N", 0.0021, 0.3344, 0.5887], ["Ga", 0.1676, 0.6675, 0.5481], ["Ga", 0.3345, 0.0008, 0.5477], ["Ga", 0.1662, 0.1661, 0.5482], ["Ga", 0.3317, 0.5004, 0.5468], ["Ga", 0.4997, 0.8344, 0.5479], ["Ga", 0.5014, 0.3328, 0.5456], ["Ga", 0.6682, 0.6694, 0.5461], ["Ga", 0.8325, 0.9986, 0.5471], ["Ga", 0.6667, 0.1666, 0.5464], ["Ga", 0.8353, 0.5012, 0.5465], ["Ga", 0.0028, 0.8348, 0.5485], ["Ga", 0.9998, 0.3336, 0.5472], ["N", 0.0, 0.5, 0.5333], ["N", 0.1667, 0.8333, 0.5333], ["N", 0.0, 0.0, 0.5333], ["N", 0.1667, 0.3333, 0.5333], ["N", 0.3333, 0.6667, 0.5333], ["N", 0.3333, 0.1667, 0.5333], ["N", 0.5, 0.5, 0.5333], ["N", 0.6667, 0.8333, 0.5333], ["N", 0.5, 0.0, 0.5333], ["N", 0.6667, 0.3333, 0.5333], ["N", 0.8333, 0.6667, 0.5333], ["N", 0.8333, 0.1667, 0.5333], ["Ga", 0.0, 0.5, 0.4912], ["Ga", 0.1667, 0.8333, 0.4912], ["Ga", 0.0, 0.0, 0.4912], ["Ga", 0.1667, 0.3333, 0.4912], ["Ga", 0.3333, 0.6667, 0.4912], ["Ga", 0.3333, 0.1667, 0.4912], ["Ga", 0.5, 0.5, 0.4912], ["Ga", 0.6667, 0.8333, 0.4912], ["Ga", 0.5, 0.0, 0.4912], ["Ga", 0.6667, 0.3333, 0.4912], ["Ga", 0.8333, 0.6667, 0.4912], ["Ga", 0.8333, 0.1667, 0.4912], ["N", 0.1667, 0.6667, 0.4775], ["N", 0.3333, 1.0, 0.4775], ["N", 0.1667, 0.1667, 0.4775], ["N", 0.3333, 0.5, 0.4775], ["N", 0.5, 0.8333, 0.4775], ["N", 0.5, 0.3333, 0.4775], ["N", 0.6667, 0.6667, 0.4775], ["N", 0.8333, 1.0, 0.4775], ["N", 0.6667, 0.1667, 0.4775], ["N", 0.8333, 0.5, 0.4775], ["N", 0.0, 0.8333, 0.4775], ["N", 1.0, 0.3333, 0.4775], ["Ga", 0.1667, 0.6667, 0.4354], ["Ga", 0.3333, 1.0, 0.4354], ["Ga", 0.1667, 0.1667, 0.4354], ["Ga", 0.3333, 0.5, 0.4354], ["Ga", 0.5, 0.8333, 0.4354], ["Ga", 0.5, 0.3333, 0.4354], ["Ga", 0.6667, 0.6667, 0.4354], ["Ga", 0.8333, 1.0, 0.4354], ["Ga", 0.6667, 0.1667, 0.4354], ["Ga", 0.8333, 0.5, 0.4354], ["Ga", 0.0, 0.8333, 0.4354], ["Ga", 1.0, 0.3333, 0.4354], ["N", 0.0, 0.5, 0.4217], ["N", 0.1667, 0.8333, 0.4217], ["N", 0.0, 0.0, 0.4217], ["N", 0.1667, 0.3333, 0.4217], ["N", 0.3333, 0.6667, 0.4217], ["N", 0.3333, 0.1667, 0.4217], ["N", 0.5, 0.5, 0.4217], ["N", 0.6667, 0.8333, 0.4217], ["N", 0.5, 0.0, 0.4217], ["N", 0.6667, 0.3333, 0.4217], ["N", 0.8333, 0.6667, 0.4217], ["N", 0.8333, 0.1667, 0.4217], ["Ga", 0.0, 0.5, 0.3796], ["Ga", 0.1667, 0.8333, 0.3796], ["Ga", 0.0, 0.0, 0.3796], ["Ga", 0.1667, 0.3333, 0.3796], ["Ga", 0.3333, 0.6667, 0.3796], ["Ga", 0.3333, 0.1667, 0.3796], ["Ga", 0.5, 0.5, 0.3796], ["Ga", 0.6667, 0.8333, 0.3796], ["Ga", 0.5, 0.0, 0.3796], ["Ga", 0.6667, 0.3333, 0.3796], ["Ga", 0.8333, 0.6667, 0.3796], ["Ga", 0.8333, 0.1667, 0.3796], ["N", 0.1667, 0.6667, 0.3659], ["N", 0.3333, 1.0, 0.3659], ["N", 0.1667, 0.1667, 0.3659], ["N", 0.3333, 0.5, 0.3659], ["N", 0.5, 0.8333, 0.3659], ["N", 0.5, 0.3333, 0.3659], ["N", 0.6667, 0.6667, 0.3659], ["N", 0.8333, 1.0, 0.3659], ["N", 0.6667, 0.1667, 0.3659], ["N", 0.8333, 0.5, 0.3659], ["N", 0.0, 0.8333, 0.3659], ["N", 1.0, 0.3333, 0.3659], ["H", 0.3333, 1.0, 0.3439], ["H", 0.1667, 0.1667, 0.3439], ["H", 0.3333, 0.5, 0.3439], ["H", 0.5, 0.8333, 0.3439], ["H", 0.6667, 0.6667, 0.3439], ["H", 0.6667, 0.1667, 0.3439], ["H", 0.8333, 0.5, 0.3439], ["H", 0.0, 0.8333, 0.3439], ["H", 1.0, 0.3333, 0.3439], ["Ga", 0.9939, 0.5004, 0.999], ["Ga", 0.1692, 0.8283, 0.9982], ["Ga", 0.9925, 0.9923, 0.0052], ["Ga", 0.1632, 0.3311, 0.0027], ["Ga", 0.3266, 0.6572, 0.9967], ["Ga", 0.3293, 0.1638, 0.0034], ["Ga", 0.4951, 0.4992, 0.0012], ["Ga", 0.658, 0.8291, 0.9977], ["Ga", 0.4981, 0.9997, 0.9989], ["Ga", 0.6683, 0.329, 0.9991], ["Ga", 0.8204, 0.6575, 0.0005], ["Ga", 0.8268, 0.1608, 0.9971], ["N", 0.165, 0.6625, 0.0137], ["N", 0.329, 0.9985, 0.0138], ["N", 0.1609, 0.1591, 0.0147], ["N", 0.331, 0.4984, 0.015], ["N", 0.4902, 0.829, 0.0123], ["N", 0.4974, 0.3309, 0.0121], ["N", 0.6591, 0.6636, 0.0154], ["N", 0.829, 0.9973, 0.0134], ["N", 0.6652, 0.1625, 0.0143], ["N", 0.8286, 0.4961, 0.0152], ["N", 0.9975, 0.8266, 0.0118], ["N", 0.9937, 0.3297, 0.0122], ["Ga", 0.1672, 0.6656, 0.0551], ["Ga", 0.3333, 0.9987, 0.0558], ["Ga", 0.1664, 0.1664, 0.0571], ["Ga", 0.3341, 0.502, 0.0562], ["Ga", 0.4979, 0.832, 0.0544], ["Ga", 0.5015, 0.3344, 0.0556], ["Ga", 0.6659, 0.667, 0.0561], ["Ga", 0.8306, 0.9998, 0.0557], ["Ga", 0.6667, 0.1661, 0.0554], ["Ga", 0.8331, 0.4993, 0.0559], ["Ga", 1.0, 0.8306, 0.0555], ["Ga", 0.9975, 0.333, 0.0549], ["N", 0.0, 0.5, 0.0696], ["N", 0.1667, 0.8333, 0.0696], ["N", 0.0, 0.0, 0.0696], ["N", 0.1667, 0.3333, 0.0696], ["N", 0.3333, 0.6667, 0.0696], ["N", 0.3333, 0.1667, 0.0696], ["N", 0.5, 0.5, 0.0696], ["N", 0.6667, 0.8333, 0.0696], ["N", 0.5, 0.0, 0.0696], ["N", 0.6667, 0.3333, 0.0696], ["N", 0.8333, 0.6667, 0.0696], ["N", 0.8333, 0.1667, 0.0696], ["Ga", 0.0, 0.5, 0.1116], ["Ga", 0.1667, 0.8333, 0.1116], ["Ga", 0.0, 0.0, 0.1116], ["Ga", 0.1667, 0.3333, 0.1116], ["Ga", 0.3333, 0.6667, 0.1116], ["Ga", 0.3333, 0.1667, 0.1116], ["Ga", 0.5, 0.5, 0.1116], ["Ga", 0.6667, 0.8333, 0.1116], ["Ga", 0.5, 0.0, 0.1116], ["Ga", 0.6667, 0.3333, 0.1116], ["Ga", 0.8333, 0.6667, 0.1116], ["Ga", 0.8333, 0.1667, 0.1116], ["N", 0.1667, 0.6667, 0.1254], ["N", 0.3333, 1.0, 0.1254], ["N", 0.1667, 0.1667, 0.1254], ["N", 0.3333, 0.5, 0.1254], ["N", 0.5, 0.8333, 0.1254], ["N", 0.5, 0.3333, 0.1254], ["N", 0.6667, 0.6667, 0.1254], ["N", 0.8333, 1.0, 0.1254], ["N", 0.6667, 0.1667, 0.1254], ["N", 0.8333, 0.5, 0.1254], ["N", 0.0, 0.8333, 0.1254], ["N", 1.0, 0.3333, 0.1254], ["Ga", 0.1667, 0.6667, 0.1674], ["Ga", 0.3333, 1.0, 0.1674], ["Ga", 0.1667, 0.1667, 0.1674], ["Ga", 0.3333, 0.5, 0.1674], ["Ga", 0.5, 0.8333, 0.1674], ["Ga", 0.5, 0.3333, 0.1674], ["Ga", 0.6667, 0.6667, 0.1674], ["Ga", 0.8333, 1.0, 0.1674], ["Ga", 0.6667, 0.1667, 0.1674], ["Ga", 0.8333, 0.5, 0.1674], ["Ga", 0.0, 0.8333, 0.1674], ["Ga", 1.0, 0.3333, 0.1674], ["N", 0.0, 0.5, 0.1812], ["N", 0.1667, 0.8333, 0.1812], ["N", 0.0, 0.0, 0.1812], ["N", 0.1667, 0.3333, 0.1812], ["N", 0.3333, 0.6667, 0.1812], ["N", 0.3333, 0.1667, 0.1812], ["N", 0.5, 0.5, 0.1812], ["N", 0.6667, 0.8333, 0.1812], ["N", 0.5, 0.0, 0.1812], ["N", 0.6667, 0.3333, 0.1812], ["N", 0.8333, 0.6667, 0.1812], ["N", 0.8333, 0.1667, 0.1812], ["Ga", 0.0, 0.5, 0.2232], ["Ga", 0.1667, 0.8333, 0.2232], ["Ga", 0.0, 0.0, 0.2232], ["Ga", 0.1667, 0.3333, 0.2232], ["Ga", 0.3333, 0.6667, 0.2232], ["Ga", 0.3333, 0.1667, 0.2232], ["Ga", 0.5, 0.5, 0.2232], ["Ga", 0.6667, 0.8333, 0.2232], ["Ga", 0.5, 0.0, 0.2232], ["Ga", 0.6667, 0.3333, 0.2232], ["Ga", 0.8333, 0.6667, 0.2232], ["Ga", 0.8333, 0.1667, 0.2232], ["N", 0.1667, 0.6667, 0.237], ["N", 0.3333, 1.0, 0.237], ["N", 0.1667, 0.1667, 0.237], ["N", 0.3333, 0.5, 0.237], ["N", 0.5, 0.8333, 0.237], ["N", 0.5, 0.3333, 0.237], ["N", 0.6667, 0.6667, 0.237], ["N", 0.8333, 1.0, 0.237], ["N", 0.6667, 0.1667, 0.237], ["N", 0.8333, 0.5, 0.237], ["N", 0.0, 0.8333, 0.237], ["N", 1.0, 0.3333, 0.237], ["H", 0.3333, 1.0, 0.2589], ["H", 0.1667, 0.1667, 0.2589], ["H", 0.3333, 0.5, 0.2589], ["H", 0.5, 0.8333, 0.2589], ["H", 0.6667, 0.6667, 0.2589], ["H", 0.6667, 0.1667, 0.2589], ["H", 0.8333, 0.5, 0.2589], ["H", 0.0, 0.8333, 0.2589], ["H", 1.0, 0.3333, 0.2589], ["N", 0.7904, 0.1277, 0.9567], ["Si", 0.0531, 0.2846, 0.7585], ["Si", 0.1824, 0.3188, 0.6768], ["N", 0.7972, 0.1217, 0.6399], ["N", 0.9058, 0.7386, 0.8169], ["Si", 0.1487, 0.5085, 0.7231], ["Si", 0.3663, 0.2413, 0.812], ["Si", 0.4053, 0.8593, 0.882], ["O", 0.5325, 0.8628, 0.8203], ["O", 0.4341, 0.2521, 0.6388], ["N", 0.779, 0.6254, 0.8639], ["N", 0.5941, 0.2641, 0.7738], ["N", 0.8354, 0.4399, 0.808], ["Si", 0.047, 0.0153, 0.6682], ["N", 0.0478, 0.6669, 0.8565], ["Si", 0.3053, 0.2079, 0.9146], ["O", 0.1097, 0.456, 0.8839], ["Si", 0.138, 0.6162, 0.8804], ["Si", 0.561, 0.108, 0.7628], ["N", 0.6082, 0.6623, 0.8192], ["N", 0.4527, 0.991, 0.7872], ["N", 0.746, 0.007, 0.6927], ["Si", 0.7678, 0.9714, 0.6557], ["O", 0.1489, 0.6717, 0.9123], ["Si", 0.644, 0.6556, 0.9498], ["Si", 0.9022, 0.1016, 0.7103], ["O", 0.0767, 0.2179, 0.8656], ["N", 0.6809, 0.533, 0.7797], ["N", 0.811, 0.9658, 0.8206], ["Si", 0.8193, 0.4982, 0.9486], ["N", 0.0704, 0.9209, 0.6952], ["N", 0.1604, 0.0773, 0.8968], ["Si", 0.5324, 0.0073, 0.8237], ["N", 0.2717, 0.354, 0.9136], ["N", 0.2172, 0.9649, 0.7486], ["Si", 0.8169, 0.1068, 0.8013], ["N", 0.7061, 0.3302, 0.9594], ["N", 0.1683, 0.455, 0.6909], ["N", 0.5317, 0.0663, 0.6445], ["Si", 0.4561, 0.311, 0.8606], ["N", 0.1958, 0.4451, 0.7507], ["Si", 0.1128, 0.3162, 0.8946], ["Si", 0.5875, 0.9597, 0.7099], ["Si", 0.8322, 0.926, 0.7601], ["O", 0.77, 0.0267, 0.7699], ["O", 0.6445, 0.1659, 0.9102], ["O", 0.5403, 0.8513, 0.7368], ["O", 0.9106, 0.7119, 0.734], ["O", 0.2549, 0.8676, 0.6444], ["O", 0.6035, 0.4884, 0.6803], ["N", 0.2938, 0.2157, 0.8454], ["Si", 0.4754, 0.7347, 0.669], ["N", 0.487, 0.6314, 0.7028], ["O", 0.7728, 0.6359, 0.6384], ["N", 0.7401, 0.3491, 0.6385], ["N", 0.395, 0.3852, 0.7931], ["O", 0.4998, 0.4731, 0.8634], ["O", 0.1918, 0.1041, 0.6523], ["N", 0.4521, 0.2384, 0.8929], ["Si", 0.6494, 0.8273, 0.831], ["O", 0.7727, 0.9715, 0.9065], ["Si", 0.8172, 0.5848, 0.8018], ["N", 0.877, 0.5712, 0.6842], ["N", 0.1643, 0.3562, 0.6432], ["Si", 0.759, 0.6145, 0.6718], ["N", 0.9528, 0.7974, 0.8981], ["N", 0.1381, 0.5556, 0.8124], ["O", 0.7065, 0.771, 0.7523], ["N", 0.2667, 0.5882, 0.9561], ["Si", 0.5389, 0.5558, 0.7907], ["O", 0.4729, 0.5099, 0.9582], ["O", 0.2097, 0.3175, 0.9663], ["N", 0.7612, 0.6066, 0.9623], ["O", 0.494, 0.8101, 0.9026], ["O", 0.8082, 0.5172, 0.9138], ["Si", 0.3927, 0.9559, 0.664], ["Si", 0.1367, 0.1091, 0.8614], ["Si", 0.3344, 0.4042, 0.7591], ["Si", 0.9122, 0.8302, 0.7134], ["N", 0.5027, 0.0458, 0.9598], ["N", 0.9223, 0.2386, 0.7313], ["Si", 0.7929, 0.6446, 0.9006], ["Si", 0.9355, 0.909, 0.816], ["N", 0.4572, 0.5905, 0.7637], ["Si", 0.6657, 0.2926, 0.8083], ["N", 0.9174, 0.9754, 0.7284], ["N", 0.9776, 0.9629, 0.781], ["N", 0.6462, 0.7795, 0.8651], ["N", 0.6206, 0.1126, 0.7294], ["N", 0.4958, 0.0156, 0.8596], ["Si", 0.7009, 0.1917, 0.6528], ["N", 0.2177, 0.8278, 0.9587], ["O", 0.2091, 0.8265, 0.8079], ["O", 0.9828, 0.2255, 0.9159], ["N", 0.3348, 0.6443, 0.6468], ["N", 0.3301, 0.3184, 0.6871], ["N", 0.0272, 0.513, 0.6446], ["O", 0.9666, 0.0017, 0.9407], ["Si", 0.3472, 0.9763, 0.9423], ["N", 0.9883, 0.5481, 0.9597], ["N", 0.9623, 0.2705, 0.7919], ["N", 0.5332, 0.2847, 0.8291], ["Si", 0.3027, 0.4543, 0.9468], ["Si", 0.2836, 0.9513, 0.7846], ["N", 0.6528, 0.8022, 0.9594], ["Si", 0.663, 0.1689, 0.9459], ["N", 0.4507, 0.8671, 0.6864], ["Si", 0.4784, 0.4651, 0.7015], ["N", 0.9161, 0.9595, 0.6459], ["O", 0.7884, 0.7539, 0.6904], ["Si", 0.1785, 0.7005, 0.831], ["N", 0.3575, 0.0645, 0.6889], ["Si", 0.1548, 0.6539, 0.9468], ["Si", 0.9152, 0.5754, 0.72], ["N", 0.0329, 0.9466, 0.8464], ["Si", 0.8708, 0.4409, 0.6625], ["N", 0.6933, 0.1494, 0.8136], ["Si", 0.9875, 0.4276, 0.8056], ["N", 0.3686, 0.9585, 0.9061], ["Si", 0.1455, 0.0654, 0.7678], ["N", 0.6606, 0.6703, 0.9131], ["N", 0.7763, 0.4188, 0.7345], ["N", 0.1688, 0.2199, 0.7563], ["Si", 0.6294, 0.6232, 0.8545], ["N", 0.4854, 0.3997, 0.7351], ["Si", 0.3479, 0.1945, 0.6676], ["Si", 0.1713, 0.5097, 0.6552], ["N", 0.2912, 0.7249, 0.8607], ["Si", 0.5008, 0.1106, 0.8916], ["Si", 0.0231, 0.9494, 0.9138], ["Si", 0.2239, 0.9779, 0.7124], ["O", 0.3106, 0.1171, 0.9431], ["Si", 0.7799, 0.2728, 0.7202], ["Si", 0.6429, 0.812, 0.901], ["N", 0.6222, 0.8171, 0.647], ["N", 0.2637, 0.0894, 0.7942], ["Si", 0.8692, 0.0801, 0.9316], ["N", 0.0676, 0.5922, 0.7282], ["Si", 0.9558, 0.7554, 0.8567], ["Si", 0.6303, 0.4072, 0.7522], ["N", 0.7946, 0.2857, 0.6844], ["O", 0.0427, 0.1553, 0.6875], ["Si", 0.5437, 0.7059, 0.7376]]}, "definitions": "The barrier for holes is the channel's valence edge less the insulator's, and that for electrons is the insulator's conduction edge less the channel's. By our own rule, the glass's valence edge passes over one filled level for every 20 anions, which in oxides usually puts it 0.2 to 0.7 eV under the highest, and with nitrogen can put it further. Its conduction edge passes over up to as many empty levels that are spread over fewer than ten atoms.", "run_times": ["r²SCAN and HSE06 on the channel's crystal (4 atoms): 11 s on 16 vCPUs (Intel Xeon).", "melt, quench and vibrations of the glass with PET-MAD, 6 runs (129 atoms): 2,822 to 3,154 s each on 4 vCPUs (AMD EPYC).", "r²SCAN relaxation of the glass in the DFT code, 5 runs (129 atoms): 83 to 142 s each on 16 vCPUs (AMD EPYC, Intel Xeon).", "levels of the glass in the DFT code, once with HSE06 and twice with dielectric-dependent PBE0, 5 runs (129 atoms): 141 to 441 s each on 16 vCPUs (AMD EPYC, Intel Xeon).", "r²SCAN relaxation of the glass in the DFT code, with no result: 363 s on 16 vCPUs (Intel Xeon).", "melt and quench of the insulator on the channel with PET-MAD, 10 runs (311 atoms): 943 to 1,891 s each on 16 vCPUs (AMD EPYC, Intel Xeon).", "r²SCAN relaxation of the stack in the DFT code, 10 runs (401 atoms): 306 to 1,859 s each on 16 vCPUs (AMD EPYC, Intel Xeon)."]}